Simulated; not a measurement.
{"formula": "LaRhP2", "space_group": "R-3m", "property": "band gap", "method": {"name": "HSE06, without phonons or spin–orbit coupling", "program": "dft", "known_error": "In our tests HSE06 closed several narrow gaps, of up to 0.3 eV, and an optical one of 0.75 eV. A zero can also be false where the real crystal has a lower symmetry."}, "caution": "The crystal's structure or ground state is in some doubt; see the notes after the results.", "structure": {"cell": {"a": 3.928, "c": 16.813}, "sites": [["La", "3a", 0, 0, 0], ["Rh", "3b", 0, 0, 0.5], ["P", "6c", 0, 0, 0.2243]], "relaxed_in": "r²SCAN", "starting_structure": "a calculated one from the Alexandria database"}, "values": {"band_gap_eV": 0.0}, "ground_state": {"method": "r²SCAN", "program": "dft", "energy_above_hull_meV_per_atom": 90, "band_gap_eV": 0.0, "magnetic_order": "none"}, "notes_on_the_results": {"notes": ["The bands touch, cross or nearly do, so any gap is under 0.05 eV.", "The band edges aren't followed once the gap has closed, so how far the bands overlap or have crossed is unknown.", "The remaining notes are on the crystal's structure and ground state.", "The ground state's bands, in r²SCAN, touch or overlap only slightly, and that functional can close a real gap."]}, "run_times": {"this_property": ["HSE06 single point with band energies (4 atoms, 196 k-points, bands at 5 k-points): 13 s on 16 vCPUs (AMD EPYC)."]}}